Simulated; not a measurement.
{"formula": "TiP", "space_group": "P6_3/mmc", "property": "plasma frequency and Fermi velocity", "method": {"name": "r²SCAN", "program": "The DFT code and BoltzTraP2 26.3.1", "known_error": "In our tests on 28 metals, its plasma frequencies missed the measured ones by 13% in the median and were mostly too high, most of all in the magnets Fe and FeSn, at 1.7 and 2.6 times the measured."}, "notes": ["BoltzTraP2 interpolated the bands from 160 irreducible k-points. The sums over the Fermi surface are at 300 K, without spin–orbit coupling. The plasma frequency is Drude's, unscreened. All electrons are taken to have one mean free path λ, which isn't calculated. Correlations that make electrons heavier are left out."], "caution": "The crystal's structure or ground state is in some doubt; see the notes after the results.", "values": {"plasma_frequency_eV": 2.8, "rms_fermi_velocity_1e5_m_per_s": 3.44, "resistivity_times_mean_free_path_1e-16_ohm_m2": 23.2, "lowest_plasma_frequency_eV": 2.29, "highest_plasma_frequency_eV": 3.03, "resistivity_times_mean_free_path_along_best_axis_1e-16_ohm_m2": 21.3, "resistivity_times_mean_free_path_along_worst_axis_1e-16_ohm_m2": 28.5}, "structure": {"cell": {"a": 3.498, "c": 11.677}, "sites": [["Ti", "4f", "1/3", "2/3", 0.6165], ["P", "2a", 0, 0, 0], ["P", "2c", "1/3", "2/3", 0.25]], "relaxed_in": "r²SCAN", "starting_structure": "a calculated one from the Materials Project"}, "ground_state": {"method": "r²SCAN", "program": "dft", "energy_above_hull_meV_per_atom": 0, "magnetic_order": "none"}, "notes_on_the_results": {"notes": ["The plasma frequency is 3.03 eV in the ab plane and 2.29 along c, with a root mean square of 2.80.", "The resistivity times λ is 21.3 × 10⁻¹⁶ Ω m² in the ab plane and 28.5 along c, with a harmonic mean of 23.2.", "The remaining notes are on the crystal's structure and ground state.", "Learned potentials relaxed some other structures of this formula and put them higher, and DFT didn't calculate them, so one may still be lower."]}, "run_times": {"this_property": ["r²SCAN single point with band energies, 2 runs (8 atoms, 484 k-points): 13 s (bands at 63 k-points) and 20 s (bands at 160 k-points) on 4 vCPUs (Intel Xeon).", "r²SCAN single point with band energies (8 atoms, 484 k-points, bands at 320 k-points): 8 s on 16 vCPUs (AMD EPYC).", "BoltzTraP2, band interpolation and Boltzmann transport, 2 runs (8 atoms, 9 bands): 4 s (63 irreducible k-points) and 4 s (160 irreducible k-points) on 4 vCPUs (Intel Xeon).", "Together these used 4.9 vCPU-minutes."]}}